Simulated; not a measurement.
{"formula": "AuCr3O8", "space_group": "C2/m", "property": "refractive index and optical absorption", "method": {"name": "r²SCAN+U by independent particles, moved to HSE06's gap, without excitons, local fields, phonons or spin–orbit coupling", "program": "dft", "known_error": "We have no test on magnets, and in our tests on 54 other crystals with direct gaps over 1.2 eV, it missed the refractive index measured below the gap by 3% on average."}, "notes": ["In a magnet one shift for all transitions is crude, and those within an ion's own shell, which colour many such crystals, are missing. If p, d or f levels of Au form a band edge, spin–orbit coupling mixes them, which can brighten a weak or forbidden transition, though not one that parity forbids, and can shrink the spread between polarisations.", "Spin–orbit coupling, which is left out, narrows the band gap by an estimated 0.10 eV, and may move the onsets by as much.", "The onsets share the error of HSE06's gap. In our tests on 44 magnetic insulators of 3d metals, HSE06 missed the measured gap, mostly an edge of absorption, by 0.7 eV on average, and was usually too wide.", "The remaining notes are on the crystal's structure and ground state.", "In our tests on oxides, the gap in r²SCAN with a U missed measured ones by 0.5 eV on average, and was about as often too wide as too narrow.", "With spin–orbit coupling a gap in r²SCAN+U is usually too narrow, so it needn't be nearer the real one than the gap without.", "r²SCAN+U can choose the wrong magnetic order, or give one to a crystal that really has none."], "values": {"refractive_index_at_long_wavelengths": 2.41, "electronic_permittivity": 5.8, "refractive_index_at_589_nm": 2.82, "refractive_index_at_589_nm_by_polarisation": {"at 32° from c": 2.5, "nearly perpendicular to the ac plane": 2.63, "at 42° from a": 3.26}, "birefringence_at_long_wavelengths": 0.389, "birefringence_at_589_nm": 0.753, "abbe_number": null, "onset_of_direct_absorption_at_1_per_μm_eV": 2.28, "onset_above_band_gap_eV": 0.06, "onset_of_direct_absorption_at_10_per_μm_eV": 2.44, "direct_absorption_at_589_nm_per_μm": 0, "efficiency_of_an_ideal_solar_cell_0.5_μm_thick_by_direct_absorption_percent": 16.2}, "structure": {"cell": {"a": 8.612, "b": 5.435, "c": 7.961, "beta": 99.88}, "sites": [["Au", "2a", 0, 0, 0], ["Cr", "2c", 0, 0, 0.5], ["Cr", "4i", 0.3262, 0, 0.3013], ["O", "4i", 0.2108, 0, 0.4432], ["O", "4i", 0.2243, 0, 0.1069], ["O", "8j", 0.0609, 0.2509, 0.6744]], "relaxed_in": "r²SCAN+U (U = 1 eV on Cr)", "starting_structure": "a calculated one from the Materials Project"}, "ground_state": {"method": "r²SCAN+U", "program": "dft", "energy_above_hull_meV_per_atom": 60, "magnetic_order": "antiferromagnetic"}, "notes_on_the_results": {"notes": ["Every transition is moved up by 0.86 eV, which makes the least direct gap 2.27 eV, as in HSE06. The band gap in HSE06 is 2.21 eV, and without phonons nothing is absorbed between the two.", "The transition across r²SCAN+U's least direct gap is weak: its Kane energy 2|p|²/m is 0.17 eV, as a mean over polarisations. The first transition at that point whose mean Kane energy is 1 eV or more lies 2.51 eV higher.", "Some polarisation reaches 1 per μm at 2.27 eV, and at 2.45 eV all of them do, a spread of 0.18 eV. The first polarisation lies at 40° from a and the last at 23° from c, 89° apart.", "Up to 9 eV, the mean ε₂, smoothed by 0.1 eV, has peaks of 6.9 at 3.1 eV and 6.0 at 4.6 eV.", "The mean index rises by 0.4343 from 656 to 486 nm, for an Abbe number of 4.2, which doesn't count, since the crystal absorbs at or near those wavelengths.", "Sunlight (AM1.5G) offers 10.4 mA/cm² above the band gap of 2.21 eV, of which a film 500 nm thick on a mirror, with no reflection at its front, absorbs 9.2 by direct transitions. With only the radiative loss of a perfect absorber with that gap, a film's efficiency would be 16.2%."]}, "run_times": {"this_property": ["HSE06 single point with band energies (24 atoms, 20 k-points, bands at 9 k-points, spin-polarised): 55 s on 16 vCPUs (AMD EPYC).", "r²SCAN+U single point with independent-particle optics (24 atoms, 120 k-points, 216 bands, k·p interpolation between the k-points, spin-polarised): 2.3 min on 16 vCPUs (AMD EPYC).", "r²SCAN+U single point with independent-particle optics (24 atoms, 120 k-points, 1 k-point for the optics, 62 empty bands, spin-polarised): 49 s on 16 vCPUs (AMD EPYC).", "Together these used 64 vCPU-minutes."]}}